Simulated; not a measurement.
{"formula": "K3PaSe4", "space_group": "Cmmm", "property": "relaxed structure and formation energy", "method": {"name": "r²SCAN+rVV10", "program": "dft", "known_error": "On compounds of Pa to Cm in our tests, with or without rVV10, it missed over 50 measured formation enthalpies by 0.07 to 0.08 eV per atom and 147 volumes by 2.2% on average. Its competing phases and elements may have used any of our builds. Put on one zero, their energies agreed within 0.13 meV per atom in nine of ten, but about one magnetic run in fifty ended in another state."}, "notes": ["A learned potential took the relaxation's first steps, and DFT finished it. No distortion of lower symmetry was looked for, except any that an order of spins or orbitals brings, so the crystal may be unstable against one.", "The values with spin–orbit coupling rest on a further run, with no atom moved. All the others leave it out. With Pa to Cm we haven't tested the coupling's effect on the formation energy against measurement, and it can differ much between functionals and between programs.", "The hull is built from a list of measured and predicted phases of these elements, in the same method. Most of those were relaxed by a learned potential and then loosely by DFT, which in a few left the potential's cell as it was.", "In our tests the cohesive energies of Th to Cm missed by up to 1 eV per atom.", "A label such as K1 counts that element's sites, in the structure's order.", "The formation energy is relative to bcc K, tetragonal Pa and trigonal Se.", "Few compounds of Pa have been made, so a missing competing phase is likelier than usual.", "Protactinium has no stable isotope, so this crystal is radioactive.", "The gap in r²SCAN+rVV10 is typically 20 to 30% too narrow, by our tests.", "With spin–orbit coupling a gap in r²SCAN+rVV10 is usually too narrow, so it needn't be nearer the real one than the gap without."], "structure": {"cell": {"a": 9.173, "b": 12.664, "c": 4.34}, "sites": [["K", "2a", 0, 0, 0], ["K", "4f", 0.25, 0.25, 0.5], ["Pa", "2b", 0.5, 0, 0], ["Se", "4h", 0.294, 0, 0.5], ["Se", "4i", 0, 0.288, 0]], "relaxed_in": "r²SCAN+rVV10", "before_relaxation": {"source": "a calculated one from the Open Quantum Materials Database", "space_group": "Cmmm", "cell": {"a": 9.288, "b": 12.907, "c": 4.397}, "sites": [["K", "2a", 0, 0, 0], ["K", "4f", 0.25, 0.25, 0.5], ["Pa", "2b", 0.5, 0, 0], ["Se", "4h", 0.2968, 0, 0.5], ["Se", "4i", 0, 0.291, 0]]}}, "values": {"formation_energy_eV_per_atom": -1.578, "energy_above_hull_meV_per_atom": 34, "cohesive_energy_eV_per_atom": 4.13, "band_gap_eV": 1.37, "gap_is_direct": false, "least_direct_gap_eV": 1.48, "density_g_per_cm3": 4.38, "volume_Å3_per_atom": 31.51, "magnetic_order": "none", "formation_energy_with_spin_orbit_eV_per_atom": -1.586, "band_gap_with_spin_orbit_eV": 1.12, "least_direct_gap_with_spin_orbit_eV": 1.32, "dimensions_of_bonding": 3, "is_polar": false, "nearest_neighbours_Å": {"Pa–Se": 2.69, "K–Se": 3.19}, "neighbours": {"K1": "6 Se (4 at 3.46 and 2 at 3.65 Å) [KSe₆ octahedron, angles 78 to 102°]", "K2": "6 Se at 3.19 Å [KSe₆ octahedron, angles 76 to 104°]", "Pa": "6 Se (2 at 2.69 and 4 at 2.88 Å) [PaSe₆ octahedron, angles 82 to 98°]", "Se1": "2 Pa at 2.88 Å (98° apart) and 4 K (2 at 3.19 and 2 at 3.46 Å)", "Se2": "1 Pa at 2.69 Å and 5 K (4 at 3.19 and 1 at 3.65 Å)"}, "lowest_mixture_of_other_formulas": [{"formula": "K2PaSe3", "space_group": "C2/m", "share_of_atoms": 0.75, "formation_energy_eV_per_atom": -1.662, "structure_is_from": "Alexandria"}, {"formula": "K2Se2", "space_group": "P-62m", "share_of_atoms": 0.25, "formation_energy_eV_per_atom": -1.11, "structure_is_from": "the Materials Project"}], "energy_above_that_mixture_meV_per_atom": -54}, "notes_on_the_results": {"notes": ["Through its 6 Se, Pa shares edges with 2 Pa. That count leaves out K.", "The crystal lies 34 meV per atom above another structure of this formula, one built by analogy with a form of K₃USe₄, in space group P2/c. That structure has a formation energy of −1.612 eV per atom and 31.7 Å³ per atom, and is listed with 16 atoms in its primitive cell. On its own mesh of k-points, that structure's gap is 1.9 eV in r²SCAN+rVV10.", "The relaxed crystal is itself among the listed phases, one from OQMD.", "No moments survive from a start with parallel spins.", "The band gap is indirect, from the zone-boundary point k = (0, 1, 0) to the zone-boundary point k = (0, 1, 0.5). The least direct gap lies at the zone-boundary point k = (0, 1, 0). Here k is in the reciprocal axes of the conventional cell."]}, "run_times": {"relaxation_and_ground_state": ["The learned potential PET-MAD, first guess at the structure, which DFT may not use (8 atoms): 11 s on 4 vCPUs (AMD EPYC).", "r²SCAN+rVV10 single point, 3 runs (8 atoms): from 8 s (32 k-points) to 12 s (144 k-points) on 4 vCPUs (AMD EPYC), summing to 32 s.", "r²SCAN+rVV10 relaxation (8 atoms, 40 k-points, 6 steps): 16 s on 4 vCPUs (AMD EPYC).", "r²SCAN+rVV10 single point with band energies (8 atoms, 40 k-points, bands at 72 k-points): 6 s on 16 vCPUs (AMD EPYC).", "r²SCAN+rVV10 single point with band energies (8 atoms, 40 k-points, bands at 21 k-points): 14 s on 4 vCPUs (AMD EPYC).", "r²SCAN+rVV10+SOC single point with band energies, 2 runs (8 atoms, 32 k-points): 8 s (bands at 12 k-points) and 9 s (with a search for the band edges over many further k-points) on 16 vCPUs (AMD EPYC).", "Together these used 11 vCPU-minutes."]}}